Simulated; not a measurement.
{"series": "Reduction of V(III) with only water's ligands, at a net charge of q, to V(II), with a proton for each electron", "what_changes": "the net charge q, by protons", "about": "These values are gathered from the members' own records, and the series may have further members that aren't given here. A pair of members is compared in the methods that have both. The methods disagree on it if two put it in opposite orders, each by more than any stated margin, and it's otherwise too close to tell if one is within that margin. Signs are counted likewise. A percentage is null where the mean size is within the margin. Agreement between methods doesn't show that they're right.", "quantities": [{"quantity": "standard potential against the hydrogen electrode, in V, with 12 outer waters", "methods_and_checks": ["Single points in def2-TZVPD and SMD water, with any CCSD(T) in a local approximation (DLPNO) and near its basis limit, on B3LYP-D4's structures and vibrations of the lowest forms that a learned potential proposed, at 25 °C. Any CCSD(T) has ωB97M-V's outer waters. All methods share their arrangements, which scatter by about 6 kJ/mol a solute, so small differences between members may be chance. Against 76 potentials that were measured, or follow from measured constants, ωB97M-V's values with 12 outer waters were 0.20 V off on average (34% of their mean size), with a mean error of +0.12. The other methods' average misses were: PBE0-D3(BJ) 0.19, r²SCAN-D4 0.31, CCSD(T) 0.08 (on 12). Between like-charged cases that differ only in the ion or the ligand, the 104 changes were off by 35% of their measured mean size, and 96% of the 83 of 0.2 V or more had the right sign. Within one oxidation state, the 46 changes were off by 14% of their measured mean size, and 100% of the 35 of 0.2 V or more had the right sign. The check of ωB97M-V, whose marks were 0.3 V, 50% and 85%, was passed."], "members": [{"member": "q = +2", "note": "[V(OH)(H₂O)₅]²⁺ + H⁺ + e⁻ ⇌ [V(H₂O)₆]²⁺.", "ωB97M-V": 0.03, "PBE0-D3(BJ)": -0.04, "r²SCAN-D4": -0.35}, {"member": "q = +1", "note": "[V(OH)₂(H₂O)₄]⁺ + H⁺ + e⁻ ⇌ [V(OH)(H₂O)₅]⁺.", "ωB97M-V": -0.25, "PBE0-D3(BJ)": -0.27, "r²SCAN-D4": -0.59}], "agreement": {"margin": 0.05, "all methods": {"on_each_member's_sign": {"agree": 1, "disagree": 0, "too_close_to_tell": 1}, "on_each_pair's_order": {"agree": 1, "disagree": 0}}, "PBE0-D3(BJ) against ωB97M-V": {"on_each_member's_sign": {"agree": 1, "disagree": 0, "too_close_to_tell": 1}, "on_each_pair's_order": {"agree": 1, "disagree": 0}, "mean_difference": -0.045, "mean_absolute_difference_as_percent_of_the_mean_size": 32.1, "mean_absolute_difference_in_changes_between_members_as_percent_of_their_mean_size": 17.9}, "r²SCAN-D4 against ωB97M-V": {"on_each_member's_sign": {"agree": 1, "disagree": 0, "too_close_to_tell": 1}, "on_each_pair's_order": {"agree": 1, "disagree": 0}, "mean_difference": -0.36, "mean_absolute_difference_as_percent_of_the_mean_size": 257.1, "mean_absolute_difference_in_changes_between_members_as_percent_of_their_mean_size": 14.3}}}, {"quantity": "standard potential against the hydrogen electrode, in V, with no outer waters", "methods_and_checks": ["Single points in def2-TZVPD and SMD water, with any CCSD(T) in a local approximation (DLPNO) and near its basis limit, on B3LYP-D4's structures and vibrations of the lowest forms that a learned potential proposed, at 25 °C. Each species' form was chosen by ωB97M-V, allowing for outer waters, and so needn't be its lowest without them, or in another method. Against 76 potentials that were measured, or follow from measured constants, ωB97M-V's values with no outer waters were 0.47 V off on average (83% of their mean size), with a mean error of +0.43. The other methods' average misses were: PBE0-D3(BJ) 0.36, r²SCAN-D4 0.27, LC-ωPBE-D3(BJ) 0.44, CCSD(T) 0.29 (on 12). Between like-charged cases that differ only in the ion or the ligand, the 104 changes were off by 29% of their measured mean size, and 99% of the 83 of 0.2 V or more had the right sign. Within one oxidation state, the 46 changes were off by 18% of their measured mean size, and 100% of the 35 of 0.2 V or more had the right sign. The check of ωB97M-V, whose marks were 0.3 V, 50% and 85%, was missed."], "members": [{"member": "q = +2", "note": "[V(OH)(H₂O)₅]²⁺ + H⁺ + e⁻ ⇌ [V(H₂O)₆]²⁺.", "ωB97M-V": 0.3, "PBE0-D3(BJ)": 0.25, "r²SCAN-D4": -0.08, "LC-ωPBE-D3(BJ)": 0.37}, {"member": "q = +1", "note": "[V(OH)₂(H₂O)₄]⁺ + H⁺ + e⁻ ⇌ [V(OH)(H₂O)₅]⁺.", "ωB97M-V": -0.3, "PBE0-D3(BJ)": -0.38, "r²SCAN-D4": -0.72, "LC-ωPBE-D3(BJ)": -0.25}], "agreement": {"margin": 0.05, "all methods": {"on_each_member's_sign": {"agree": 1, "disagree": 1}, "on_each_pair's_order": {"agree": 1, "disagree": 0}}, "PBE0-D3(BJ) against ωB97M-V": {"on_each_member's_sign": {"agree": 2, "disagree": 0}, "on_each_pair's_order": {"agree": 1, "disagree": 0}, "mean_difference": -0.065, "mean_absolute_difference_as_percent_of_the_mean_size": 21.7, "mean_absolute_difference_in_changes_between_members_as_percent_of_their_mean_size": 5.0}, "r²SCAN-D4 against ωB97M-V": {"on_each_member's_sign": {"agree": 1, "disagree": 1}, "on_each_pair's_order": {"agree": 1, "disagree": 0}, "mean_difference": -0.4, "mean_absolute_difference_as_percent_of_the_mean_size": 133.3, "mean_absolute_difference_in_changes_between_members_as_percent_of_their_mean_size": 6.7}, "LC-ωPBE-D3(BJ) against ωB97M-V": {"on_each_member's_sign": {"agree": 2, "disagree": 0}, "on_each_pair's_order": {"agree": 1, "disagree": 0}, "mean_difference": 0.06, "mean_absolute_difference_as_percent_of_the_mean_size": 20.0, "mean_absolute_difference_in_changes_between_members_as_percent_of_their_mean_size": 3.3}}}]}